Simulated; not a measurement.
{"formula": "Co2NiZn8", "space_group": "Immm", "property": "relaxed structure and formation energy", "method": {"name": "r²SCAN", "program": "dft", "known_error": "On magnetic metals in our tests, it missed measured formation enthalpies by 0.08 eV per atom and volumes by 2% on average. Its competing phases and elements may have used any of our builds. Put on one zero, their energies agreed within 0.13 meV per atom in nine of ten, but about one magnetic run in fifty ended in another state."}, "notes": ["A learned potential took the relaxation's first steps, and DFT finished it. No distortion of lower symmetry was looked for, except any that an order of spins or orbitals brings, so the crystal may be unstable against one.", "The hull is built from a list of measured and predicted phases of these elements, in the same method. Most of those were relaxed by a learned potential and then loosely by DFT, which in a few left the potential's cell as it was.", "In our tests the cohesive energies of 22 transition metals missed by 0.4 eV per atom on average, and a compound carries its elements' errors in proportion.", "The states at the Fermi level are averaged over about 0.1 eV.", "A label such as Zn1 counts that element's sites, in the structure's order.", "The formation energy is relative to ferromagnetic fcc Co (lower in r²SCAN than its usual form), ferromagnetic fcc Ni and hcp Zn.", "Our list of phases has no other structure of this formula, so none was compared.", "r²SCAN puts the magnetic metals Cr, Fe and Co too low in energy beside many of their compounds, so one that has been made can seem unstable, most of all where that element is among its competing phases. In our tests, the formation energies of CoSb, Co₂P, Zr₂Co, HfCo₂, FeGe, FeSi and Cr₃Si lay about 0.1 to 0.2 eV per atom above measured ones, but those of Pt's alloys with Cr or Fe (CrPt₃, FePt, FePt₃ and Fe₃Pt) lay about as far below.", "r²SCAN can give a metal moments that are too large, or that the real one lacks, and can choose the wrong order."], "structure": {"cell": {"a": 3.994, "b": 6.375, "c": 11.338}, "sites": [["Co", "4i", 0, 0, 0.2957], ["Ni", "2a", 0, 0, 0], ["Zn", "4h", 0, 0.1974, 0.5], ["Zn", "4j", 0.5, 0, 0.151], ["Zn", "8l", 0, 0.2898, 0.1433]], "relaxed_in": "r²SCAN", "before_relaxation": {"source": "a calculated one from the Alexandria database", "space_group": "Immm", "cell": {"a": 4.01, "b": 6.413, "c": 11.467}, "sites": [["Co", "4i", 0, 0, 0.2983], ["Ni", "2a", 0, 0, 0], ["Zn", "4h", 0, 0.1938, 0.5], ["Zn", "4j", 0.5, 0, 0.1514], ["Zn", "8l", 0, 0.2888, 0.1482]]}}, "values": {"formation_energy_eV_per_atom": -0.025, "energy_above_hull_meV_per_atom": 101, "cohesive_energy_eV_per_atom": 2.38, "band_gap_eV": 0.0, "states_at_fermi_level_per_eV_per_atom": 0.26, "unenhanced_sommerfeld_coefficient_mJ_per_K2_per_mol_of_atoms": 0.61, "density_g_per_cm3": 8.05, "volume_Å3_per_atom": 13.12, "magnetic_order": "antiferromagnetic", "kind_of_order_is_decided_in_this_method": true, "net_moment_μB_per_formula_unit": 0.0, "dimensions_of_bonding": 3, "is_polar": false, "nearest_neighbours_Å": {"Ni–Zn": 2.46, "Co–Zn": 2.5, "Zn–Zn": 2.52}, "neighbours": {"Co": "10 Zn at 2.50 to 2.64 Å", "Ni": "12 Zn (4 at 2.46, 4 at 2.63 and 4 at 2.78 Å) [cuboctahedron]", "Zn1": "7 Zn (1 at 2.52 and 6 at 2.58 Å), 2 Co at 2.64 Å and 2 Ni at 2.78 Å", "Zn2": "8 Zn (2 at 2.58, 2 at 2.69 and 4 at 2.72 Å), 2 Co at 2.58 Å and 2 Ni at 2.63 Å [distorted cuboctahedron]", "Zn3": "1 Ni at 2.46 Å, 3 Co (2 at 2.50 and 1 at 2.53 Å) and 6 Zn at 2.58 to 2.72 Å"}, "shortest_distances_of_other_pairs_Å": {"Co–Ni": 3.35, "Co–Co": 3.9, "Ni–Ni": 3.99}, "lowest_mixture_of_other_formulas": [{"formula": "Ni2Zn11", "space_group": "I-43m", "share_of_atoms": 0.456, "formation_energy_eV_per_atom": -0.168, "structure_is_from": "the Materials Project"}, {"formula": "Co2Zn3", "space_group": "P4_132", "share_of_atoms": 0.455, "formation_energy_eV_per_atom": -0.069, "structure_is_from": "our own calculations"}, {"formula": "Ni16Zn53", "space_group": "Cmce", "share_of_atoms": 0.09, "formation_energy_eV_per_atom": -0.201, "structure_is_from": "the Materials Project"}], "energy_above_that_mixture_meV_per_atom": 101}, "run_times": {"relaxation_and_ground_state": ["The learned potential PET-OMat, first guess at the structure, which DFT may not use (11 atoms): 14 s on 4 vCPUs (Intel Xeon).", "r²SCAN single point, 6 runs (11 atoms): from 9 s (240 k-points, light settings) to 59 s (240 k-points, spin-polarised, light settings) on 4 vCPUs (Intel Xeon), summing to 2.9 min.", "r²SCAN single point, 12 runs (spin-polarised): from 11 s (11 atoms, 360 k-points, light settings) to 2.1 min (22 atoms, 384 k-points) on 16 vCPUs, summing to 7.0 min.", "r²SCAN relaxation, 5 runs (spin-polarised): from 16 s (22 atoms, 144 k-points, 4 steps) to 1.7 min (22 atoms, 135 k-points, 5 steps) on 16 vCPUs, summing to 3.3 min.", "r²SCAN single point with band energies (22 atoms, 384 k-points, bands at 183 k-points, spin-polarised): 81 s on 16 vCPUs (AMD EPYC).", "Together these used 3.3 vCPU-hours."]}}